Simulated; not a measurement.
{"material": "amorphous La₀.₆Al₀.₄O₁.₅ on Ge", "family": "amorphous insulators on silicon, germanium and other cubic channels", "design": {"channel": "Ge", "host": "La", "guest": "Al", "share": 0.4, "nitrogen": 0}, "what": "one periodic stack of amorphous La₀.₆Al₀.₄O₁.₅ and Ge(001), with two interfaces", "formula": "Al20La30Ge88O91", "method": "A stack is periodic, with two abrupt interfaces on Ge(001), and has no native oxide, interlayer, hydrogen or fixed charge. The insulator has just enough extra anions to take the electrons of the faces' cut bonds. The insulator was melted and quenched between the faces by the learned potential PET-MAD, with every mass set to 25 u, under restraints that keep the channel whole, its back bonds free of anions, the anions apart and the film unpolarised. Then r²SCAN relaxed it for up to about eight steps at one k-point, with the channel's inner planes held, and lined up the two sides by the potentials at their atoms. The insulator's edges are medians over 6 cells of the glass alone, which PET-MAD quenched and r²SCAN relaxed. They are from PBE0 with 1/ε∞ of exact exchange, in one snapshot of PET-MAD's zero-point and 300 K vibrations. The channel's edges are HSE06's at r²SCAN's lattice, with the valence edge raised as spin–orbit coupling raises r²SCAN's. The code is our DFT code, but for the channel's lattice and spin–orbit shift and the glass's ε∞, which are VASP's.", "check_against_measurements": {"summary": "This method failed its check, against internal photoemission from one group on 12 channels and photoemission from seven groups on silicon. Between channels, a change in the insulator's conduction edge over the channel's valence edge was 0.68 eV off (root mean square), where 0.5 was allowed and predicting no change gives 0.70. A change of insulator was 0.69 eV off for electrons, against 0.64, and 0.87 for holes, against 0.92. Without silica, both were about twice as far off as predicting no change. Against internal photoemission, the conduction edges of insulators other than silica lay 0.5 eV too low on silicon, on average, and 0.5 eV too high on germanium. Barriers for holes were 0.7 eV too high on average, and Al₂O₃'s and HfO₂'s on silicon 0.9 to 2.3 eV too high. Nine of the alloy channels weren't compared, SiGe among them. The channel's gap, which the barrier for electrons subtracts, is unchecked, as are the density, the permittivity and the bonds.", "properties": {}}, "caveats": ["The potential feels no long-range field, and it sets where the ions near the interface end up, and so the interface's dipole. Melting eight pairs again in r²SCAN moved their mean barriers by up to 0.7 eV, and the standard errors leave that out.", "A stack has a gap if r²SCAN gives it over 0.3 eV at its one k-point. The others are averaged in, and the mean is unsound if they are the majority.", "By our own rule, a cell is partly crystallised if its cations' strongest Bragg peak is over half a perfect crystal's. Glassy ones have 0.15 to 0.4 of it, and some lie between.", "The hybrid's gaps of these glasses can miss those of real films by about 2 eV either way. Silica's is 9.9 eV against a measured 8.9 (Afanas'ev and Stesmans, 2000)."], "against_photoemission": "This very pair wasn't compared. In the check's Hf₂La₂O₇ on Ge, the insulator's conduction edge over the channel's valence edge is 0.71 eV above one group's measured value, and the barrier for holes is 0.65 eV below what follows from that group's gap of the insulator. This design may miss by another amount.", "this_stack": {"electron_barrier_ev": 3.265, "hole_barrier_ev": 2.084, "r2scan_gap_at_one_k_point_ev": 0.371}, "mean_of_all_stacks": {"electron_barrier_ev": 3.033, "hole_barrier_ev": 2.317, "percent_with_a_gap": 90.0}, "partly_crystallised": false, "strongest_bragg_peak_of_the_cations": 0.283, "mean_atom_of_the_channel_faces": {"bonds_to_insulator_anions": 1.875, "bonds_to_insulator_cations": 0.0, "bonds_along_the_face": 0.125, "share_with_under_four_bonds": 0.0}, "largest_force_left_ev_angstrom": 0.065, "quench_ps": 13.8, "structure_from_learned_potential": {"lattice_angstrom": [[11.361, 0.0, 0.0], [0.0, 11.361, 0.0], [0.0, 0.0, 33.236]], "sites_fractional": [["Ge", 0.9814, 0.9774, 0.4318], ["Ge", 0.2714, 0.253, 0.417], ["Ge", 0.0129, 0.5135, 0.4249], ["Ge", 0.2223, 0.7292, 0.4296], ["Ge", 0.5312, 0.0399, 0.4295], ["Ge", 0.7106, 0.194, 0.4271], ["Ge", 0.4804, 0.4575, 0.4287], ["Ge", 0.7685, 0.7455, 0.4296], ["Ge", 0.1263, 0.3754, 0.3821], ["Ge", 0.3904, 0.1174, 0.3793], ["Ge", 0.1224, 0.8716, 0.3855], ["Ge", 0.3737, 0.6176, 0.3897], ["Ge", 0.6254, 0.3581, 0.3853], ["Ge", 0.8713, 0.1144, 0.3858], ["Ge", 0.6214, 0.8705, 0.3909], ["Ge", 0.8744, 0.6195, 0.3822], ["Ge", 0.996, 0.2467, 0.3433], ["Ge", 0.2482, 0.9965, 0.3426], ["Ge", 0.9982, 0.7501, 0.3415], ["Ge", 0.2519, 0.5023, 0.342], ["Ge", 0.5022, 0.2507, 0.3388], ["Ge", 0.7461, 0.9904, 0.3432], ["Ge", 0.4968, 0.7472, 0.3458], ["Ge", 0.7454, 0.4936, 0.343], ["Ge", 0.125, 0.125, 0.2991], ["Ge", 0.375, 0.375, 0.2991], ["Ge", 0.125, 0.625, 0.2991], ["Ge", 0.375, 0.875, 0.2991], ["Ge", 0.625, 0.125, 0.2991], ["Ge", 0.875, 0.375, 0.2991], ["Ge", 0.625, 0.625, 0.2991], ["Ge", 0.875, 0.875, 0.2991], ["Ge", 0.0, 0.0, 0.2564], ["Ge", 0.25, 0.25, 0.2564], ["Ge", 0.0, 0.5, 0.2564], ["Ge", 0.25, 0.75, 0.2564], ["Ge", 0.5, 0.0, 0.2564], ["Ge", 0.75, 0.25, 0.2564], ["Ge", 0.5, 0.5, 0.2564], ["Ge", 0.75, 0.75, 0.2564], ["Ge", 0.125, 0.375, 0.2136], ["Ge", 0.375, 0.125, 0.2136], ["Ge", 0.125, 0.875, 0.2136], ["Ge", 0.375, 0.625, 0.2136], ["Ge", 0.625, 0.375, 0.2136], ["Ge", 0.875, 0.125, 0.2136], ["Ge", 0.625, 0.875, 0.2136], ["Ge", 0.875, 0.625, 0.2136], ["Ge", 0.0, 0.25, 0.1709], ["Ge", 0.25, 0.0, 0.1709], ["Ge", 0.0, 0.75, 0.1709], ["Ge", 0.25, 0.5, 0.1709], ["Ge", 0.5, 0.25, 0.1709], ["Ge", 0.75, 0.0, 0.1709], ["Ge", 0.5, 0.75, 0.1709], ["Ge", 0.75, 0.5, 0.1709], ["Ge", 0.125, 0.125, 0.1282], ["Ge", 0.375, 0.375, 0.1282], ["Ge", 0.125, 0.625, 0.1282], ["Ge", 0.375, 0.875, 0.1282], ["Ge", 0.625, 0.125, 0.1282], ["Ge", 0.875, 0.375, 0.1282], ["Ge", 0.625, 0.625, 0.1282], ["Ge", 0.875, 0.875, 0.1282], ["Ge", 0.0078, 0.9916, 0.0859], ["Ge", 0.2538, 0.2545, 0.0846], ["Ge", 0.997, 0.5057, 0.0826], ["Ge", 0.2514, 0.7506, 0.081], ["Ge", 0.4988, 0.0052, 0.0819], ["Ge", 0.7463, 0.2535, 0.0828], ["Ge", 0.4975, 0.5035, 0.0826], ["Ge", 0.7479, 0.7527, 0.0846], ["Ge", 0.1386, 0.3902, 0.042], ["Ge", 0.3753, 0.1361, 0.0379], ["Ge", 0.1327, 0.8818, 0.0361], ["Ge", 0.3799, 0.6317, 0.0356], ["Ge", 0.6227, 0.3852, 0.0369], ["Ge", 0.8836, 0.1201, 0.0473], ["Ge", 0.632, 0.8819, 0.04], ["Ge", 0.8679, 0.633, 0.0389], ["Ge", 0.0211, 0.2402, 0.0107], ["Ge", 0.2282, 0.0416, 0.9927], ["Ge", 0.9876, 0.767, 0.9961], ["Ge", 0.2696, 0.492, 0.9893], ["Ge", 0.483, 0.2779, 0.9912], ["Ge", 0.7877, 0.9848, 0.0002], ["Ge", 0.5173, 0.7578, 0.9941], ["Ge", 0.7204, 0.535, 0.9923], ["O", 0.0477, 0.8193, 0.7655], ["O", 0.469, 0.9066, 0.7845], ["Al", 0.937, 0.1376, 0.6398], ["O", 0.8599, 0.0861, 0.8846], ["O", 0.5962, 0.2246, 0.8477], ["O", 0.4145, 0.4684, 0.6616], ["O", 0.9575, 0.4456, 0.4673], ["O", 0.2263, 0.703, 0.7961], ["Al", 0.8851, 0.96, 0.9181], ["O", 0.3446, 0.6025, 0.5859], ["O", 0.1948, 0.8666, 0.656], ["La", 0.0257, 0.0761, 0.8414], ["O", 0.7987, 0.8519, 0.8919], ["La", 0.0063, 0.8809, 0.6283], ["O", 0.4469, 0.0191, 0.4721], ["Al", 0.9423, 0.37, 0.5844], ["La", 0.6263, 0.3937, 0.8951], ["O", 0.1199, 0.1534, 0.9782], ["Al", 0.0964, 0.6033, 0.918], ["O", 0.4757, 0.6824, 0.8165], ["O", 0.6348, 0.9829, 0.8374], ["O", 0.5806, 0.999, 0.6176], ["O", 0.7635, 0.4854, 0.9445], ["La", 0.127, 0.3255, 0.5021], ["O", 0.406, 0.9759, 0.6943], ["O", 0.8545, 0.2612, 0.6103], ["Al", 0.7633, 0.8975, 0.8424], ["La", 0.8954, 0.8129, 0.518], ["La", 0.1914, 0.3165, 0.7722], ["O", 0.3914, 0.7028, 0.7352], ["La", 0.0477, 0.4468, 0.68], ["O", 0.8419, 0.5394, 0.8256], ["La", 0.1376, 0.5923, 0.5771], ["La", 0.2088, 0.0739, 0.7045], ["O", 0.1971, 0.1735, 0.4542], ["O", 0.8524, 0.4793, 0.6608], ["O", 0.8951, 0.884, 0.9747], ["La", 0.9593, 0.3011, 0.9138], ["O", 0.0966, 0.5425, 0.7391], ["Al", 0.4163, 0.8719, 0.7364], ["La", 0.3704, 0.9133, 0.6251], ["O", 0.6565, 0.3869, 0.638], ["O", 0.4389, 0.7135, 0.6536], ["O", 0.8709, 0.8644, 0.4418], ["O", 0.032, 0.9351, 0.9016], ["O", 0.3646, 0.3738, 0.9702], ["O", 0.7668, 0.0392, 0.9513], ["O", 0.1942, 0.1708, 0.5404], ["O", 0.8708, 0.5017, 0.5693], ["La", 0.0322, 0.6026, 0.8012], ["O", 0.1254, 0.2122, 0.882], ["O", 0.252, 0.808, 0.4724], ["O", 0.6938, 0.2597, 0.5432], ["O", 0.2289, 0.5524, 0.9413], ["O", 0.2003, 0.5884, 0.6504], ["O", 0.2592, 0.8968, 0.7466], ["O", 0.4258, 0.3212, 0.5785], ["La", 0.5933, 0.061, 0.6967], ["O", 0.5376, 0.2392, 0.9426], ["O", 0.4148, 0.0628, 0.8841], ["O", 0.3006, 0.0276, 0.9465], ["O", 0.0856, 0.6931, 0.8734], ["Al", 0.4231, 0.4065, 0.8232], ["La", 0.434, 0.1005, 0.8079], ["O", 0.6267, 0.5231, 0.5544], ["O", 0.5522, 0.4815, 0.4739], ["O", 0.0159, 0.0492, 0.6775], ["O", 0.2587, 0.1101, 0.6281], ["La", 0.431, 0.4807, 0.5374], ["O", 0.8464, 0.7025, 0.7624], ["O", 0.3369, 0.2779, 0.8302], ["O", 0.9256, 0.3156, 0.9795], ["O", 0.7152, 0.2364, 0.6925], ["La", 0.4386, 0.6592, 0.8933], ["La", 0.3087, 0.2319, 0.9025], ["La", 0.7591, 0.4358, 0.5084], ["La", 0.8288, 0.6326, 0.8958], ["O", 0.3601, 0.3602, 0.4445], ["O", 0.6396, 0.5879, 0.8772], ["Al", 0.7985, 0.3303, 0.6588], ["La", 0.8878, 0.1364, 0.7338], ["O", 0.5663, 0.4048, 0.7983], ["La", 0.5894, 0.2278, 0.6004], ["O", 0.4814, 0.8468, 0.8747], ["O", 0.9356, 0.26, 0.6781], ["O", 0.6194, 0.5895, 0.7102], ["O", 0.9528, 0.3046, 0.5363], ["Al", 0.3807, 0.9232, 0.9126], ["O", 0.6111, 0.6433, 0.9722], ["O", 0.4674, 0.8302, 0.9507], ["O", 0.4765, 0.2189, 0.6656], ["O", 0.0217, 0.0861, 0.5957], ["O", 0.8836, 0.933, 0.8126], ["O", 0.784, 0.9403, 0.5573], ["O", 0.0219, 0.3904, 0.8094], ["Al", 0.3536, 0.5927, 0.6386], ["O", 0.7695, 0.6831, 0.4778], ["O", 0.7956, 0.2951, 0.7875], ["O", 0.1917, 0.2991, 0.697], ["Al", 0.5416, 0.8392, 0.8259], ["La", 0.7827, 0.7477, 0.6964], ["O", 0.0154, 0.7599, 0.5662], ["Al", 0.7225, 0.9355, 0.6082], ["O", 0.6874, 0.7777, 0.821], ["Al", 0.3601, 0.6398, 0.7844], ["O", 0.3426, 0.4866, 0.7865], ["O", 0.0111, 0.6894, 0.9515], ["La", 0.1607, 0.7256, 0.7067], ["O", 0.7855, 0.2328, 0.4707], ["Al", 0.5101, 0.6933, 0.7], ["Al", 0.8969, 0.8505, 0.7686], ["O", 0.272, 0.8144, 0.9042], ["La", 0.252, 0.0014, 0.498], ["O", 0.9985, 0.4955, 0.9026], ["Al", 0.1745, 0.0859, 0.5839], ["O", 0.311, 0.159, 0.7579], ["O", 0.8163, 0.0315, 0.6358], ["O", 0.1093, 0.6264, 0.4436], ["O", 0.9785, 0.7354, 0.6747], ["O", 0.8266, 0.9305, 0.7296], ["La", 0.8458, 0.1369, 0.5358], ["O", 0.5716, 0.8314, 0.7126], ["O", 0.1676, 0.9209, 0.8351], ["La", 0.2985, 0.3102, 0.635], ["O", 0.011, 0.9956, 0.4839], ["La", 0.6293, 0.0786, 0.8972], ["La", 0.55, 0.3744, 0.7024], ["La", 0.6724, 0.5996, 0.7937], ["Al", 0.8727, 0.3839, 0.8226], ["O", 0.0556, 0.1418, 0.769], ["O", 0.2406, 0.9507, 0.5676], ["Al", 0.1375, 0.8394, 0.8814], ["O", 0.0801, 0.4022, 0.6061], ["O", 0.5847, 0.1752, 0.7614], ["O", 0.433, 0.4533, 0.8734], ["O", 0.2182, 0.4839, 0.5266], ["La", 0.7196, 0.5695, 0.611], ["Al", 0.183, 0.8499, 0.7894], ["O", 0.7472, 0.7891, 0.6258], ["O", 0.8117, 0.3449, 0.8694], ["Al", 0.647, 0.2672, 0.799]]}, "structure_after_r2scan": {"lattice_angstrom": [[11.361, 0.0, 0.0], [0.0, 11.361, 0.0], [0.0, 0.0, 33.236]], "sites_fractional": [["Ge", 0.9777, 0.9776, 0.435], ["Ge", 0.2717, 0.2534, 0.419], ["Ge", 0.0141, 0.517, 0.4272], ["Ge", 0.2227, 0.7326, 0.4315], ["Ge", 0.533, 0.043, 0.4319], ["Ge", 0.7105, 0.1956, 0.4293], ["Ge", 0.4805, 0.4572, 0.4307], ["Ge", 0.7695, 0.7451, 0.4311], ["Ge", 0.1261, 0.3759, 0.3837], ["Ge", 0.3907, 0.1174, 0.3806], ["Ge", 0.1212, 0.8757, 0.3862], ["Ge", 0.3738, 0.6187, 0.3899], ["Ge", 0.6277, 0.3603, 0.3857], ["Ge", 0.872, 0.1166, 0.3864], ["Ge", 0.621, 0.8708, 0.3922], ["Ge", 0.8754, 0.6206, 0.3827], ["Ge", 0.9969, 0.2475, 0.3439], ["Ge", 0.2489, 0.9979, 0.3429], ["Ge", 0.999, 0.7515, 0.3424], ["Ge", 0.2513, 0.5019, 0.3429], ["Ge", 0.5023, 0.2514, 0.3399], ["Ge", 0.7467, 0.9908, 0.3444], ["Ge", 0.498, 0.7483, 0.346], ["Ge", 0.7465, 0.4951, 0.343], ["Ge", 0.125, 0.125, 0.2991], ["Ge", 0.375, 0.375, 0.2991], ["Ge", 0.125, 0.625, 0.2991], ["Ge", 0.375, 0.875, 0.2991], ["Ge", 0.625, 0.125, 0.2991], ["Ge", 0.875, 0.375, 0.2991], ["Ge", 0.625, 0.625, 0.2991], ["Ge", 0.875, 0.875, 0.2991], ["Ge", 0.0, 0.0, 0.2564], ["Ge", 0.25, 0.25, 0.2564], ["Ge", 0.0, 0.5, 0.2564], ["Ge", 0.25, 0.75, 0.2564], ["Ge", 0.5, 0.0, 0.2564], ["Ge", 0.75, 0.25, 0.2564], ["Ge", 0.5, 0.5, 0.2564], ["Ge", 0.75, 0.75, 0.2564], ["Ge", 0.125, 0.375, 0.2136], ["Ge", 0.375, 0.125, 0.2136], ["Ge", 0.125, 0.875, 0.2136], ["Ge", 0.375, 0.625, 0.2136], ["Ge", 0.625, 0.375, 0.2136], ["Ge", 0.875, 0.125, 0.2136], ["Ge", 0.625, 0.875, 0.2136], ["Ge", 0.875, 0.625, 0.2136], ["Ge", 0.0, 0.25, 0.1709], ["Ge", 0.25, 0.0, 0.1709], ["Ge", 0.0, 0.75, 0.1709], ["Ge", 0.25, 0.5, 0.1709], ["Ge", 0.5, 0.25, 0.1709], ["Ge", 0.75, 0.0, 0.1709], ["Ge", 0.5, 0.75, 0.1709], ["Ge", 0.75, 0.5, 0.1709], ["Ge", 0.125, 0.125, 0.1282], ["Ge", 0.375, 0.375, 0.1282], ["Ge", 0.125, 0.625, 0.1282], ["Ge", 0.375, 0.875, 0.1282], ["Ge", 0.625, 0.125, 0.1282], ["Ge", 0.875, 0.375, 0.1282], ["Ge", 0.625, 0.625, 0.1282], ["Ge", 0.875, 0.875, 0.1282], ["Ge", 0.0064, 0.9914, 0.0873], ["Ge", 0.2523, 0.2553, 0.0856], ["Ge", 0.9968, 0.5045, 0.0843], ["Ge", 0.2504, 0.7504, 0.0833], ["Ge", 0.4985, 0.0049, 0.0838], ["Ge", 0.7463, 0.2524, 0.0845], ["Ge", 0.4979, 0.5016, 0.0841], ["Ge", 0.7472, 0.7524, 0.0858], ["Ge", 0.1331, 0.3871, 0.0432], ["Ge", 0.374, 0.1337, 0.0407], ["Ge", 0.1312, 0.8796, 0.039], ["Ge", 0.3767, 0.6292, 0.0392], ["Ge", 0.6222, 0.3805, 0.0391], ["Ge", 0.8792, 0.1179, 0.0493], ["Ge", 0.6288, 0.8815, 0.0419], ["Ge", 0.8669, 0.6289, 0.0415], ["Ge", 0.0175, 0.2346, 0.0131], ["Ge", 0.2289, 0.0373, 0.997], ["Ge", 0.9839, 0.7662, 0.0014], ["Ge", 0.2658, 0.4923, 0.9934], ["Ge", 0.478, 0.276, 0.9953], ["Ge", 0.7843, 0.9835, 0.0023], ["Ge", 0.5131, 0.7519, 0.999], ["Ge", 0.7201, 0.5303, 0.9965], ["O", 0.0439, 0.8198, 0.7681], ["O", 0.457, 0.9077, 0.7902], ["Al", 0.9349, 0.1447, 0.6415], ["O", 0.8594, 0.0971, 0.8869], ["O", 0.5909, 0.2257, 0.8513], ["O", 0.4124, 0.471, 0.6662], ["O", 0.9587, 0.4503, 0.4695], ["O", 0.2205, 0.7106, 0.8027], ["Al", 0.8815, 0.9688, 0.9181], ["O", 0.3486, 0.6053, 0.59], ["O", 0.1869, 0.8696, 0.658], ["La", 0.0224, 0.0844, 0.8423], ["O", 0.7953, 0.8597, 0.8933], ["La", 0.9939, 0.8834, 0.6326], ["O", 0.4536, 0.0264, 0.4755], ["Al", 0.9443, 0.3759, 0.5859], ["La", 0.6185, 0.3933, 0.899], ["O", 0.1204, 0.1466, 0.9838], ["Al", 0.092, 0.6079, 0.9221], ["O", 0.4684, 0.6872, 0.8229], ["O", 0.6322, 0.9855, 0.838], ["O", 0.5761, 0.9969, 0.6219], ["O", 0.7602, 0.4826, 0.949], ["La", 0.1284, 0.3291, 0.5044], ["O", 0.4017, 0.9779, 0.6983], ["O", 0.8574, 0.2709, 0.6128], ["Al", 0.7601, 0.8989, 0.843], ["La", 0.8904, 0.81, 0.5215], ["La", 0.1833, 0.3272, 0.774], ["O", 0.3856, 0.7052, 0.7411], ["La", 0.0436, 0.4535, 0.682], ["O", 0.8361, 0.5488, 0.8292], ["La", 0.1394, 0.5979, 0.5805], ["La", 0.2034, 0.0808, 0.7067], ["O", 0.2001, 0.175, 0.4568], ["O", 0.8442, 0.4863, 0.6661], ["O", 0.8896, 0.8799, 0.9813], ["La", 0.9513, 0.3044, 0.9151], ["O", 0.0974, 0.5394, 0.743], ["Al", 0.4115, 0.8751, 0.7408], ["La", 0.3654, 0.9155, 0.6285], ["O", 0.6545, 0.3899, 0.6403], ["O", 0.4322, 0.7173, 0.6598], ["O", 0.8707, 0.8634, 0.4434], ["O", 0.0289, 0.9392, 0.9064], ["O", 0.3603, 0.3732, 0.9764], ["O", 0.7654, 0.0371, 0.9536], ["O", 0.1946, 0.1735, 0.5427], ["O", 0.8726, 0.5076, 0.5716], ["La", 0.0278, 0.6082, 0.803], ["O", 0.1196, 0.2148, 0.8876], ["O", 0.2577, 0.8117, 0.4735], ["O", 0.6994, 0.2605, 0.5468], ["O", 0.224, 0.5538, 0.9464], ["O", 0.2002, 0.5898, 0.6531], ["O", 0.2538, 0.9011, 0.7499], ["O", 0.4254, 0.3245, 0.5811], ["La", 0.5894, 0.0592, 0.6974], ["O", 0.5311, 0.2368, 0.9474], ["O", 0.4053, 0.0654, 0.8871], ["O", 0.3045, 0.022, 0.9522], ["O", 0.0746, 0.6975, 0.878], ["Al", 0.4137, 0.4116, 0.8284], ["La", 0.4274, 0.1071, 0.8083], ["O", 0.6283, 0.5255, 0.556], ["O", 0.5523, 0.4808, 0.4755], ["O", 0.0068, 0.054, 0.6797], ["O", 0.2554, 0.1135, 0.6308], ["La", 0.4317, 0.4845, 0.5404], ["O", 0.8412, 0.7067, 0.7658], ["O", 0.3293, 0.2817, 0.8334], ["O", 0.9192, 0.3045, 0.9819], ["O", 0.7126, 0.2358, 0.6936], ["La", 0.4349, 0.6613, 0.8966], ["La", 0.3061, 0.2393, 0.9036], ["La", 0.7608, 0.4343, 0.5111], ["La", 0.8236, 0.6334, 0.8977], ["O", 0.3616, 0.3602, 0.4456], ["O", 0.6303, 0.5896, 0.8849], ["Al", 0.7959, 0.3352, 0.6613], ["La", 0.8807, 0.1393, 0.7356], ["O", 0.5581, 0.4121, 0.8055], ["La", 0.5871, 0.2292, 0.6029], ["O", 0.4888, 0.8552, 0.8816], ["O", 0.9321, 0.2659, 0.6809], ["O", 0.613, 0.5908, 0.7175], ["O", 0.9536, 0.3092, 0.5382], ["Al", 0.3751, 0.9243, 0.9149], ["O", 0.6101, 0.6379, 0.9801], ["O", 0.4556, 0.8176, 0.9561], ["O", 0.4722, 0.2195, 0.668], ["O", 0.021, 0.0922, 0.5978], ["O", 0.8792, 0.938, 0.8135], ["O", 0.7767, 0.9372, 0.5586], ["O", 0.0162, 0.3955, 0.8154], ["Al", 0.3538, 0.5947, 0.6425], ["O", 0.7691, 0.6806, 0.4787], ["O", 0.7855, 0.3096, 0.7901], ["O", 0.1846, 0.3036, 0.6994], ["Al", 0.5367, 0.8433, 0.8304], ["La", 0.7787, 0.7403, 0.6995], ["O", 0.0108, 0.7627, 0.5697], ["Al", 0.7183, 0.9381, 0.6097], ["O", 0.6811, 0.7768, 0.8257], ["Al", 0.3527, 0.6462, 0.7902], ["O", 0.332, 0.4941, 0.7936], ["O", 0.0125, 0.6916, 0.9574], ["La", 0.1605, 0.7297, 0.7087], ["O", 0.782, 0.2327, 0.473], ["Al", 0.5042, 0.6946, 0.7059], ["Al", 0.8938, 0.8543, 0.7695], ["O", 0.2675, 0.8173, 0.905], ["La", 0.2564, 0.0061, 0.5011], ["O", 0.9924, 0.5001, 0.9092], ["Al", 0.1736, 0.0888, 0.5862], ["O", 0.2997, 0.1654, 0.7609], ["O", 0.8121, 0.0431, 0.6329], ["O", 0.1096, 0.6312, 0.4454], ["O", 0.9757, 0.7332, 0.6787], ["O", 0.8229, 0.9309, 0.7302], ["La", 0.8505, 0.1365, 0.5419], ["O", 0.5652, 0.8326, 0.7188], ["O", 0.1574, 0.9264, 0.8379], ["La", 0.2957, 0.3154, 0.6373], ["O", 0.0088, 0.996, 0.4865], ["La", 0.6195, 0.073, 0.8983], ["La", 0.5495, 0.3725, 0.7053], ["La", 0.6651, 0.6025, 0.7952], ["Al", 0.8656, 0.3935, 0.8254], ["O", 0.0448, 0.1513, 0.7726], ["O", 0.243, 0.9558, 0.5693], ["Al", 0.1302, 0.8435, 0.8839], ["O", 0.0802, 0.4086, 0.6083], ["O", 0.5769, 0.1876, 0.7643], ["O", 0.422, 0.45, 0.88], ["O", 0.2196, 0.4857, 0.5297], ["La", 0.721, 0.5727, 0.6126], ["Al", 0.1771, 0.8549, 0.7924], ["O", 0.7509, 0.7959, 0.6294], ["O", 0.8031, 0.3568, 0.8722], ["Al", 0.6395, 0.2755, 0.8028]]}, "definitions": "The barrier for holes is the channel's valence edge less the insulator's, and that for electrons is the insulator's conduction edge less the channel's. By our own rule, the glass's valence edge passes over one filled level for every 20 anions, which in oxides usually puts it 0.2 to 0.7 eV under the highest, and with nitrogen can put it further. Its conduction edge passes over up to as many empty levels that are spread over fewer than ten atoms.", "run_times": ["r²SCAN and HSE06 on the channel's crystal in our DFT code (8 atoms): 44 s on 16 vCPUs (Intel Xeon).", "melt, quench and vibrations of the glass with PET-MAD, 6 runs (100 atoms): 806 to 864 s each on 4 vCPUs (Intel Xeon).", "r²SCAN relaxation of the glass in our DFT code, 6 runs (100 atoms): 93 to 363 s each on 16 vCPUs (AMD EPYC, Intel Xeon).", "levels of the glass in our DFT code, once with HSE06 and twice with dielectric-dependent PBE0, 6 runs (100 atoms): 216 to 385 s each on 16 vCPUs (AMD EPYC).", "melt and quench of the insulator on the channel with PET-MAD, 10 runs (229 atoms): 502 to 1,513 s each on 16 vCPUs (AMD EPYC, Intel Xeon).", "r²SCAN relaxation of the stack in our DFT code, 10 runs (229 atoms): 319 to 1,309 s each on 16 vCPUs (AMD EPYC, Intel Xeon)."]}